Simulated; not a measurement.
{"series": "an adatom's exchange into the top layer, as the crystal changes (dopant: In; face: (001)-2×1; cover: none)", "what_changes": "the crystal", "about": "These values are gathered from the members' own records, and the series may have further members that aren't given here. A pair of members is compared in the methods that have both. The methods disagree on it if two put it in opposite orders, each by more than any stated margin, and it's otherwise too close to tell if one is within that margin. Signs are counted likewise. A percentage is null where the mean size is within the margin. Agreement between methods doesn't show that they're right.", "quantities": [{"quantity": "the reaction energy, in eV", "methods_and_checks": ["Plane-wave PAW DFT on slabs in the DFT code, with no zero-point terms. A learned potential proposed the structures, r²SCAN+rVV10 converged them, and any other method is a single point on those. This sort of step hasn't been checked against measurements. Where 17 of our saddles' energies from the gas were set against experiments, mostly for small molecules on silicon and metals, r²SCAN+rVV10 was off by 0.38 eV on average (70% of their mean size), and too low in 16. On the same structures the error was 0.30 eV (55%) in rev-vdW-DF2, 0.28 eV (51%) in RPBE. RPBE has no dispersion term, so can put a state that dispersion binds, as it does a large adsorbed molecule, far too high. The methods' agreement is therefore also counted without it."], "members": [{"member": "Ge", "note": "Its own record lists a doubt. ", "r²SCAN+rVV10": 0.18, "HSE06-D3(BJ)": 0.29, "rev-vdW-DF2": 0.34, "RPBE": 0.46}, {"member": "Si", "note": "Its own record lists a doubt. ", "r²SCAN+rVV10": 0.5, "HSE06-D3(BJ)": 0.59, "rev-vdW-DF2": 0.85, "RPBE": 0.96}], "agreement": {"margin": 0.03, "all methods but RPBE": {"on_each_member's_sign": {"agree": 2, "disagree": 0}, "on_each_pair's_order": {"agree": 1, "disagree": 0}}, "all methods": {"on_each_member's_sign": {"agree": 2, "disagree": 0}, "on_each_pair's_order": {"agree": 1, "disagree": 0}}, "HSE06-D3(BJ) against r²SCAN+rVV10": {"on_each_member's_sign": {"agree": 2, "disagree": 0}, "on_each_pair's_order": {"agree": 1, "disagree": 0}, "mean_difference": 0.1, "mean_absolute_difference_as_percent_of_the_mean_size": 29.4, "mean_absolute_difference_in_changes_between_members_as_percent_of_their_mean_size": 6.3}, "rev-vdW-DF2 against r²SCAN+rVV10": {"on_each_member's_sign": {"agree": 2, "disagree": 0}, "on_each_pair's_order": {"agree": 1, "disagree": 0}, "mean_difference": 0.255, "mean_absolute_difference_as_percent_of_the_mean_size": 75.0, "mean_absolute_difference_in_changes_between_members_as_percent_of_their_mean_size": 59.4}, "RPBE against r²SCAN+rVV10": {"on_each_member's_sign": {"agree": 2, "disagree": 0}, "on_each_pair's_order": {"agree": 1, "disagree": 0}, "mean_difference": 0.37, "mean_absolute_difference_as_percent_of_the_mean_size": 108.8, "mean_absolute_difference_in_changes_between_members_as_percent_of_their_mean_size": 56.2}}}]}